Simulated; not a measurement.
{"material": "A free film of rutile (P4₂/mnm) TiO2 with (110) faces, 6 layers of cations thick, in a 2×1 cell, at its crystal's own lattice, bare, doped with 1 × (1 La for Ti and 1 F for O) in the cell", "series": ["A free film of rutile (P4₂/mnm) TiO2 with (110) faces, 6 layers of cations thick, in a 2×1 cell, at its crystal's own lattice, bare, doped with 1 × (a dopant's neutral group) in the cell. What changes is the dopant.", "A free film of TiO2, 6 layers of cations thick, with 4 in each, at its crystal's own lattice, doped with 1 × (1 La for Ti and 1 F for O) in the cell. What changes is the phase and its face."], "method": "Plane-wave PAW DFT in VASP 6.6.1, with static nuclei and a 600 eV cutoff, on a neutral periodic film of Ti23LaO47F with 14 Å of vacuum and a dipole correction. It was cut from the crystal's r²SCAN+rVV10 structure (indexed on a cell of 4.584, 4.584 and 2.951 Å at 90.0°, 90.0° and 90.0°), with a face of 5.901 × 6.483 Å at 90.0°. Energies are on a 2×1 k-mesh that is shifted off Γ. Levels are on a 2×2 one with Γ, which can miss a band's edge, and so are HSE06's energies, as differences from r²SCAN+rVV10's. One-shot HSE06 is HSE06's energy and levels on r²SCAN+rVV10's orbitals, without self-consistency. There is no vibrational energy, substrate or electrode. The cell has 24 cation sites, 4 in each layer, so the dopants aren't dilute. At each depth the learned potential PET-MAD, with an electrostatic term of ours, searched their sites and surroundings, from the undoped film's r²SCAN+rVV10 structure. The dopants stay in the named layers of cations, or for an anion beside them, and anything that only balances their charge may lie about a layer further. The middle is only 2 layers under a face's, so it isn't the bulk. It is both central layers, which dopants may share, so the sign of the vacuum's step there can depend on which the search took. r²SCAN+rVV10 relaxed the lowest few, with every atom free and steps from PET-MAD, and the other functionals' values are single points on the lowest that keeps the phase, or failing that the lowest. For the solution energy the undoped film takes up 1 cation of hexagonal La2O3 and 1 HF and gives off 1 cation of rutile TiO2 and 0.5 H2O, with molecules as free ones at 0 K. By our own mark, a doped film keeps its phase if the bonds of the half of its cations that lie furthest from the dopants are, as vectors, within 0.16 Å of the undoped film's on average.", "known_errors": ["r²SCAN+rVV10's segregation energies, against 4 estimated from annealed surfaces (Y in ZrO2 and Al2O3, Ca in MgO and Mg in Al2O3): 143% off on average (our mark is 50%), and 3 are too large in size; 4 of 4 have the right sign. This missed our marks. Their trends across dopants, and the solution energies, are unchecked.", "The crystals' ionisation energies in HSE06, one-shot or self-consistent, against 9 from photoemission on oxides and GaN: 7% off on average (our mark is 10%), and 3 are too large in size; the changes between them are 71% off (mark 50%), and 24 of 27 go the right way. This missed our marks.", "A search with twice the effort, from another seed, found a lower form, by over 0.05 eV a cell, in 3 of 35 of the dopants' depths that keep their phase. The largest gain was 1.05 eV a cell, or 70% of their mean solution energy.", "In PBEsol, Quantum ESPRESSO's energies for each area differ from VASP's by 1.1% on average, in 82 of our bare films.", "On average over the 83 of our bare TiO2 films that had both, one-shot HSE06 differs from self-consistent HSE06 by 1.2% in the energy for each area, -0.04 eV (-0.4%) in the ionisation energy and +0.40 eV (+10.1%) in the gap.", "All these functionals put the anatase, brookite and α-PbO₂-type crystals under rutile, but calorimetry has the first two 27 and 7 meV per cation over it (Ranade et al., 2002), so comparisons of TiO2's phases are biased against rutile.", "A dopant's own empty level may be further off. One-shot gaps are wider than self-consistent ones by 10% in TiO2, 32% in CeO2, and within 5% of them in our other compounds that had both.", "A doped film often has several nearly tied forms, and which is lowest can change the vacuum's step by 1 eV, or as much as its whole size."], "thickness_at_the_crystal's_density_nm": 1.94, "segregation_energy_eV_per_La": {"about": "The film's energy with the dopants there, over that with them in its middle.", "in the top layer": {"r²SCAN+rVV10": -1.918, "r²SCAN": -1.713, "PBEsol": -1.491, "LDA": -1.834, "one-shot HSE06": -1.513, "methods_agree_on_the_sign": "yes"}, "in the second layer": {"r²SCAN+rVV10": -0.727, "r²SCAN": -0.559, "PBEsol": -0.488, "LDA": -0.647, "one-shot HSE06": -0.329, "methods_agree_on_the_sign": "yes"}}, "about_the_edges": "Against the vacuum beside each face. The film's own edges are its last filled and first empty levels, wherever in the film they lie.", "the_undoped_film's_own_edges_eV": {"r²SCAN+rVV10": {"top": {"ionisation_energy": 7.62, "electron_affinity": 5.25}, "bottom": {"ionisation_energy": 7.62, "electron_affinity": 5.26}, "gap": 2.36}, "one-shot HSE06": {"top": {"ionisation_energy": 8.31, "electron_affinity": 4.34}, "bottom": {"ionisation_energy": 8.31, "electron_affinity": 4.35}, "gap": 3.97}}, "about_the_sites": "Coordinations are Hoppe's effective ones, with their weighted bond lengths, and charges are Bader's.", "with_the_dopants": {"in the top layer": {"search": "PET-MAD relaxed 621 starts, of which 0 left the phase, and r²SCAN+rVV10 relaxed 3. Of PET-MAD's starts, 1 came from the forms that like dopants or hosts take. The others ended +0.08 and +0.27 eV from this one.", "r²SCAN+rVV10_change_in_the_bonds_far_from_them_A": 0.0, "that_change_in_each_layer_from_the_top_A": [0.44, 0.06, 0.02, 0.01, 0.0, 0.0], "solution_energy_eV_per_La": {"r²SCAN+rVV10": -0.61, "r²SCAN": -0.587, "PBEsol": -0.476, "LDA": -0.678, "one-shot HSE06": -0.449, "methods_agree_on_the_sign": "yes"}, "change_from_the_undoped_film_in_the_top's_vacuum_over_the_bottom's_eV": {"r²SCAN+rVV10": -2.63, "r²SCAN": -2.64, "PBEsol": -2.54, "LDA": -2.56}, "the_film's_own_edges_eV": {"r²SCAN+rVV10": {"top": {"ionisation_energy": 5.02, "electron_affinity": 2.7}, "bottom": {"ionisation_energy": 7.65, "electron_affinity": 5.33}, "gap": 2.32}, "one-shot HSE06": {"top": {"ionisation_energy": 5.71, "electron_affinity": 1.78}, "bottom": {"ionisation_energy": 8.34, "electron_affinity": 4.41}, "gap": 3.93}}, "r²SCAN+rVV10_sites": [{"what": "La", "depth_under_the_top_layer_A": -0.79, "coordination": 4.3, "bond_A": 2.288, "bader_charge_e": 2.13}, {"what": "F", "depth_under_the_top_layer_A": 2.38, "distances_to_those_before_A": [3.19], "as": "1 F on 2 cations at 2.03 Å, -0.75 e"}]}, "in the second layer": {"search": "PET-MAD relaxed 599 starts, of which 0 left the phase, and r²SCAN+rVV10 relaxed 3. Of PET-MAD's starts, 1 came from the forms that like dopants or hosts take. The others ended +0.33 and +0.33 eV from this one.", "r²SCAN+rVV10_change_in_the_bonds_far_from_them_A": 0.02, "that_change_in_each_layer_from_the_top_A": [0.42, 0.5, 0.08, 0.04, 0.02, 0.01], "solution_energy_eV_per_La": {"r²SCAN+rVV10": 0.581, "r²SCAN": 0.568, "PBEsol": 0.528, "LDA": 0.509, "one-shot HSE06": 0.735, "methods_agree_on_the_sign": "yes"}, "change_from_the_undoped_film_in_the_top's_vacuum_over_the_bottom's_eV": {"r²SCAN+rVV10": 0.44, "r²SCAN": 0.45, "PBEsol": 0.48, "LDA": 0.47}, "the_film's_own_edges_eV": {"r²SCAN+rVV10": {"top": {"ionisation_energy": 7.98, "electron_affinity": 5.7}, "bottom": {"ionisation_energy": 7.54, "electron_affinity": 5.26}, "gap": 2.28}, "one-shot HSE06": {"top": {"ionisation_energy": 8.67, "electron_affinity": 4.78}, "bottom": {"ionisation_energy": 8.23, "electron_affinity": 4.34}, "gap": 3.89}}, "r²SCAN+rVV10_sites": [{"what": "La", "depth_under_the_top_layer_A": 2.56, "coordination": 6.0, "bond_A": 2.38, "bader_charge_e": 2.17}, {"what": "F", "depth_under_the_top_layer_A": 1.03, "distances_to_those_before_A": [3.46], "as": "1 F on 2 cations at 2.10 Å, -0.78 e"}]}, "in the middle": {"search": "PET-MAD relaxed 573 starts, of which 0 left the phase, and r²SCAN+rVV10 relaxed 2. Of PET-MAD's starts, 1 came from the forms that like dopants or hosts take. The others ended +0.19 eV from this one.", "r²SCAN+rVV10_change_in_the_bonds_far_from_them_A": 0.05, "that_change_in_each_layer_from_the_top_A": [0.01, 0.03, 0.09, 0.47, 0.18, 0.06], "solution_energy_eV_per_La": {"r²SCAN+rVV10": 1.308, "r²SCAN": 1.126, "PBEsol": 1.015, "LDA": 1.156, "one-shot HSE06": 1.064, "methods_agree_on_the_sign": "yes"}, "change_from_the_undoped_film_in_the_top's_vacuum_over_the_bottom's_eV": {"r²SCAN+rVV10": 1.56, "r²SCAN": 1.57, "PBEsol": 1.5, "LDA": 1.5}, "the_film's_own_edges_eV": {"r²SCAN+rVV10": {"top": {"ionisation_energy": 7.75, "electron_affinity": 6.51}, "bottom": {"ionisation_energy": 6.21, "electron_affinity": 4.96}, "gap": 1.25}, "one-shot HSE06": {"top": {"ionisation_energy": 8.45, "electron_affinity": 5.59}, "bottom": {"ionisation_energy": 6.9, "electron_affinity": 4.05}, "gap": 2.85}}, "r²SCAN+rVV10_sites": [{"what": "La", "depth_under_the_top_layer_A": 10.7, "coordination": 5.4, "bond_A": 2.302, "bader_charge_e": 2.14}, {"what": "F", "depth_under_the_top_layer_A": 7.8, "distances_to_those_before_A": [2.92], "as": "1 F on 2 cations at 2.06 Å, -0.76 e"}]}}, "r²SCAN+rVV10_structure_with_the_dopants_in_the_top_layer": {"cell_A": [[5.901, 0.0, 0.0], [0.0, 6.483, 0.0], [0.0, 0.0, 33.0]], "fractional_positions": {"O": "0.9994 0.9967 0.7885; 0.4994 0.9635 0.7875; 0.7686 0.3120 0.7578; 0.2303 0.3120 0.7578; 0.2176 0.7048 0.7486; 0.7812 0.7048 0.7486; 0.4994 0.0177 0.7102; 0.9993 0.0230 0.7095; 0.9993 0.4899 0.6831; 0.2488 0.8042 0.6500; 0.7498 0.8042 0.6500; 0.7470 0.1999 0.6474; 0.2514 0.1999 0.6474; 0.4993 0.5052 0.6081; 0.9993 0.5062 0.6076; 0.9993 0.9976 0.5882; 0.4993 0.9964 0.5879; 0.2492 0.3041 0.5486; 0.7496 0.3041 0.5486; 0.7495 0.6945 0.5477; 0.2491 0.6946 0.5477; 0.9994 0.9999 0.5107; 0.4993 0.0002 0.5107; 0.4994 0.4974 0.4872; 0.9994 0.4974 0.4870; 0.7493 0.8030 0.4497; 0.2494 0.8030 0.4497; 0.7493 0.1932 0.4494; 0.2493 0.1932 0.4494; 0.9993 0.4985 0.4100; 0.4993 0.4985 0.4100; 0.4993 0.9975 0.3895; 0.9993 0.9975 0.3894; 0.2493 0.2999 0.3496; 0.7493 0.2999 0.3496; 0.2492 0.6958 0.3495; 0.7492 0.6958 0.3495; 0.9993 0.9980 0.3119; 0.4993 0.9980 0.3119; 0.9992 0.4975 0.2888; 0.4992 0.4974 0.2888; 0.7492 0.8091 0.2473; 0.2492 0.8091 0.2473; 0.2492 0.1859 0.2472; 0.7492 0.1859 0.2472; 0.4992 0.4976 0.2116; 0.9992 0.4976 0.2115", "La": "0.4994 0.5454 0.7809", "Ti": "0.2431 0.0099 0.7543; 0.7557 0.0099 0.7543; 0.9994 0.4964 0.7379; 0.4993 0.0055 0.6554; 0.9993 0.0073 0.6539; 0.2470 0.5058 0.6427; 0.7516 0.5057 0.6427; 0.2497 0.9994 0.5526; 0.7485 0.9994 0.5525; 0.4990 0.4995 0.5434; 0.9990 0.4994 0.5429; 0.9991 0.9981 0.4546; 0.4991 0.9982 0.4545; 0.7489 0.4979 0.4454; 0.2494 0.4979 0.4453; 0.7493 0.9980 0.3547; 0.2492 0.9980 0.3547; 0.9992 0.4980 0.3438; 0.4992 0.4980 0.3438; 0.4992 0.9976 0.2577; 0.9992 0.9976 0.2577; 0.2492 0.4975 0.2436; 0.7492 0.4975 0.2436", "F": "0.4994 0.4987 0.6847"}}, "run_times": ["a crystal's r²SCAN+rVV10 relaxation in VASP, with steps from PET-MAD, 2 runs (5 to 6 atoms): 218 to 442 s each on 8 vCPUs (AMD EPYC).", "a search of the faces with the learned potential PET-MAD, 4 runs (36 to 72 atoms): 146 to 462 s each on 16 vCPUs (AMD EPYC).", "a film's r²SCAN+rVV10 relaxation in VASP, with steps from PET-MAD, 24 runs (36 to 72 atoms): 1,017 to 10,444 s each on 16 vCPUs (AMD EPYC, Intel Xeon).", "a search of the dopants' sites with the learned potential PET-MAD, 12 runs (72 atoms): 154 to 523 s each on 32 vCPUs (AMD EPYC, Intel Xeon).", "a search of the dopants' sites with the learned potential PET-MAD, 3 runs (72 atoms): 26 to 29 s each on 8 vCPUs (AMD EPYC).", "a film's single points in VASP, in r²SCAN+rVV10, r²SCAN, PBEsol and the LDA, with Bader's charges by critic2, 4 runs (72 atoms): 2,066 to 3,639 s each on 16 vCPUs (AMD EPYC, Intel Xeon).", "a film's one-shot HSE06 single point in VASP, after one in r²SCAN+rVV10, 4 runs (72 atoms): 2,162 to 2,720 s each on 16 vCPUs (AMD EPYC, Intel Xeon).", "a crystal's single points in VASP, in r²SCAN+rVV10, r²SCAN, PBEsol and the LDA, with Bader's charges by critic2, 3 runs (5 to 12 atoms): 165 to 297 s each on 8 vCPUs (AMD EPYC).", "a crystal's one-shot HSE06 single point in VASP, after one in r²SCAN+rVV10, 3 runs (5 to 12 atoms): 133 to 351 s each on 8 vCPUs (AMD EPYC).", "a molecule's r²SCAN+rVV10 relaxation in VASP, and its single points in the other functionals, 2 runs (2 to 3 atoms): 457 to 496 s each on 16 vCPUs (AMD EPYC)."]}